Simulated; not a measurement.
{"formula": "Ba2Zn4GeSi3", "space_group": "P-4m2", "property": "optical response and colour of a metal", "method": {"name": "r²SCAN", "program": "dft", "known_error": "In our tests on 21 metals, its reflectance near 633 nm missed the measured one by 4 percentage points in the median, but by 19 to 28 in copper, TiN and AuAl₂, and in an earlier test by 38 in VN."}, "notes": ["The spectrum is that of independent particles, without local fields or spin–orbit coupling. The free electrons' damping isn't calculated, but taken as 0.1 eV. The transitions between bands are smeared by 0.1 eV, and their lifetimes, which would smooth peaks and dips, are left out.", "A reflectance is a flat surface's at normal incidence, and the colour is that of its mirror reflection in daylight. They and ε are means over polarisations. The film is free-standing and has that mean ε, and the sunlight is AM1.5G. The sphere is far smaller than the wavelength, and a value for a range is a mean over photon energy.", "The lowest plasmon is taken as the first energy at which ε₁ rises through zero with an ε₂ under 2, or under 5 if that zero is sharp. The strongest peak of energy loss can lie far higher. Over 8 eV ε₁ often grazes zero, so the plasmon can be many eV wide, and another zero could have counted. Its energy hasn't been tested against measurement."], "values": {"unscreened_plasma_energy_of_free_electrons_eV": 4.66, "least_unscreened_plasma_energy_over_polarisations_eV": 1.87, "polarisation_of_plasmon_and_onset": "across c", "lowest_plasmon_eV": 12.48, "interband_onset_eV": null, "reflectance_percent": {"450 nm": 55, "550 nm": 49, "633 nm": 46, "650 nm": 45}, "permittivity_at_633_nm": {"ε1": 12, "ε2": 17}, "interband_ε2": {"0.5 eV": 52, "0.75 eV": 24, "1 eV": 13, "1.25 eV": 7.9, "1.5 eV": 8.1, "2 eV": 18, "3 eV": 20, "5 eV": 7.7}, "colour_CIELAB": {"L*": 76, "a*": -1, "b*": -5, "C*": 5}, "sunlight_absorbed_by_an_opaque_piece_percent": 45, "daylight_through_a_10_nm_film_percent": 21, "width_of_hyperbolic_range_eV": 0.37, "absorption_of_a_small_sphere_in_water_um2_per_um3": {"400 to 700 nm": 11, "700 to 1350 nm": 6.9}, "mean_interband_ε2_from_800_to_2500_nm": 18}, "structure": {"cell": {"a": 4.439, "c": 10.554}, "sites": [["Ba", "2g", 0, 0.5, 0.2455], ["Zn", "1a", 0, 0, 0], ["Zn", "1b", 0.5, 0.5, 0], ["Zn", "2g", 0, 0.5, 0.6316], ["Ge", "1c", 0.5, 0.5, 0.5], ["Si", "1d", 0, 0, 0.5], ["Si", "2g", 0, 0.5, 0.8723]], "relaxed_in": "r²SCAN", "starting_structure": "a calculated one from the Alexandria database"}, "ground_state": {"method": "r²SCAN", "program": "dft", "energy_above_hull_meV_per_atom": 38, "magnetic_order": "none"}, "notes_on_the_results": {"notes": ["The free electrons' plasma energy is 4.66 eV (5.6 across c and 1.9 along c). The plasmon is given for light polarised across c, where the crystal conducts best. That polarisation's ε₁ first rises through zero at 1.57 eV, but with an ε₂ of 10 that is too damped to count as a plasmon. The lowest zero that is sharp, or has little loss, is the plasmon at 12.48 eV.", "Up to 8 eV, the mean ε₂ of the transitions between bands has a local peak of 23 at 2.6 eV. For light polarised across c, the ε₂ of the transitions between bands is already over 1 at 0.3 eV, the lowest energy that is looked at, so no onset is given. A clear window, in which it stays under 1 just above the plasmon, is looked for only where the plasmon lies under 5 eV.", "At 633 nm, by axis, ε is 6.9 + 14i across c and 21 + 25i along c. Depending on the polarisation, it reflects 42% across c and 53% along c, a contrast of 11 points.", "Between 0.5 and 5 eV, a small sphere of it in water absorbs with its most prominent peak at 1.46 eV, where its cross-section for each volume is 11 μm² per μm³ and ε is −3.4 + 9.6i for the polarisation that absorbs most. By 5 eV that cross-section has risen further, to 70. The sphere's plasmon needs ε₁ near −3.5 and a small ε₂.", "From 0.94 eV to 1.31 eV the crystal is hyperbolic: ε₁ is negative for one polarisation and positive for another, and in both larger in size than ε₂. The loss matters least at 1.08 eV, where ε is −24 + 16i across c and 11 + 5.9i along c. Its lower end is set by the positive ε₁, and just beyond it ε is 7.3 + 7.6i along c. Its upper end is set by the negative ε₁, and just beyond it ε is −9.9 + 10i across c."]}, "run_times": {"this_property": ["r²SCAN single point with independent-particle optics (10 atoms, 294 k-points, 147-point k-mesh for the optics, 118 bands, k·p interpolation between the k-points): 67 s on 4 vCPUs (AMD EPYC)."]}}